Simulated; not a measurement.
{"formula": "K2NaMnO4", "space_group": "Fddd", "property": "effective masses", "method": {"name": "r²SCAN+U without spin–orbit coupling or phonons, as the bare bands' conductivity masses, averaged over each edge's carriers at 300 K", "program": "The DFT code and BoltzTraP2 26.3.1"}, "notes": ["A carrier's mass is the harmonic mean over directions.", "The distance to the next band is the least at one k-point, among the states within 0.1 eV of the edge.", "The moments are held in their order, which a real crystal may have lost at 300 K. Another order, even of nearly the same energy, can halve or double a heavy mass.", "Values are capped at 50 mₑ. A heavier mass is only rough, and the interpolation's noise can make it far too light.", "These masses can depend strongly on the U, and with the same U two codes differed by a quarter in one of our tests. Real carriers in such a crystal may hop as small polarons, which are left out.", "Coordinates of k are in the reciprocal axes of the conventional cell.", "The remaining notes are on the crystal's structure and ground state.", "In our tests on oxides, the gap in r²SCAN with a U missed measured ones by 0.5 eV on average, and was about as often too wide as too narrow.", "r²SCAN+U can choose the wrong magnetic order, or give one to a crystal that really has none."], "caution": "Some of these results are doubtful; see the notes after them.", "structure": {"origin_choice": 2, "cell": {"a": 10.355, "b": 11.293, "c": 17.022}, "sites": [["K", "16e", 0.3052, 0.125, 0.125], ["K", "16g", 0.125, 0.125, 0.5148], ["Na", "16g", 0.125, 0.125, 0.283], ["Mn", "16f", 0.125, 0.3819, 0.125], ["O", "32h", 0.0066, 0.03, 0.3811], ["O", "32h", 0.1157, 0.2947, 0.2058]], "relaxed_in": "r²SCAN+U (U = 1.7 eV on Mn)", "starting_structure": "a calculated one from the Materials Project"}, "values": {"electron_mass_mₑ": 17, "electron_masses_by_direction_mₑ": {"along b": 16, "along a": 16, "along c": 21}, "electron_density_of_states_mass_mₑ": 15, "effective_density_of_conduction_states_at_300_K_per_cm3": 1.5e+21, "conduction_bottom_at": "zone-boundary point k = (1, 0, 0)", "distance_to_the_next_conduction_band_of_its_spin_eV": 0.0, "hole_mass_mₑ": 18, "hole_masses_by_direction_mₑ": {"along c": 9.0, "along a": 21, "along b": "over 50"}, "hole_density_of_states_mass_mₑ": 15, "effective_density_of_valence_states_at_300_K_per_cm3": 1.4e+21, "valence_top_at": "zone-boundary point k = (0, 1, 0)", "distance_to_the_next_valence_band_of_its_spin_eV": 0.0}, "ground_state": {"method": "r²SCAN+U", "program": "dft", "energy_above_hull_meV_per_atom": 0, "magnetic_order": "antiferromagnetic", "kind_of_order_is_decided_in_this_method": false}, "notes_on_the_results": {"notes": ["Two bands of one spin meet at the conduction bottom.", "Holes, whose edge lies at the zone-boundary point k = (0, 1, 0): 9.01 mₑ along c, 20.6 along a and 90 along b, with a harmonic mean of 17.6. Their density-of-states mass, with all bands and valleys, is 14.5 mₑ. At the edge's own wavevector, the next band of its spin lies 0.08 eV lower. Among the states within 0.1 eV of the edge, that vertical distance falls to zero.", "The remaining notes are on the crystal's structure and ground state.", "The magnetic order is undecided, since the lowest states are too close to rank with confidence.", "The gap depends on the order: in r²SCAN+U and on the same k-points, another state, with a net moment of 2.0 μB per formula unit, has a gap that is 0.32 eV narrower."], "on_the_method": {"known_error": "We have no test on magnets or on bands as narrow as its electrons' and holes', whose masses depend strongly on the functional and the U, and whose real carriers often hop as small polarons."}}, "run_times": {"this_property": ["r²SCAN+U single point with band energies, 5 runs (32 atoms, 96 k-points, spin-polarised): from 33 s (bands at 1 k-point) to 3.1 min (bands at 320 k-points) on 16 vCPUs (AMD EPYC), summing to 9.1 min.", "BoltzTraP2, band interpolation and Boltzmann transport (32 atoms, 20 bands, 161 irreducible k-points): 5 s on 4 vCPUs (Intel Xeon).", "Together these used 2.4 vCPU-hours."]}}